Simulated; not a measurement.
{"property": "XPS core-level shifts at a defect", "host": "bixbyite Y₂O₃", "formula": "Y2O3", "space_group": "Ia-3", "defect": "Al on a site of Y next to Ge on a site of Y", "symbol": "Al_Y–Ge_Y(-1)", "charge": -1, "series": ["Core-level shifts of Al in bixbyite Y₂O₃", "Core-level shifts of Ge in bixbyite Y₂O₃", "Core-level shifts of the host's atoms around a guest on a site of Y next to Ge on a site of Y in bixbyite Y₂O₃"], "method": "Every value is calculated by DFT, and not measured, in the plane-wave PAW program VASP 6.6.1. The cell has 160 sites, on a lattice from r²SCAN in our DFT code, with one mean-value k-point, a cutoff of 410 eV, a finer grid for the density than usual and the PAW files Al_GW, Ge_d_GW, O and Y_sv. The start is the lowest state of this charge in an earlier search of many sites, shapes and spins, in r²SCAN and HSE06. Its relaxation is in the meta-GGA r²SCAN, as a closed shell. That state's bonds, charges and core levels are used to choose at most three atoms, within 5.5 Å of the defect. On that structure, r²SCAN, the screened hybrid HSE06 and the GGA PBEsol give each one's binding energy as the difference of two total energies (ΔSCF), without and with a whole core hole. Its electron leaves the cell, the valence electrons relax, and the atoms and the other core electrons are held. The hole has no spin, and there is no spin–orbit coupling. Such an energy holds a constant of the PAW file, so only its shift is given, from a reference in the same supercell. Our own code aligns each cell with the perfect one by its far atoms' core levels, and takes out the potential of a charged defect's images, as Kumagai and Oba's point charges (Phys. Rev. B 89, 195205) in the crystal's calculated static permittivity. Bader charges are from critic2, with the smooth valence density summed in the whole density's basins, so they can differ from all-electron ones. The warm-ups start from neutral atoms' density, which in a charged cell draws a harmless warning from VASP's mixer (BRMIX).", "definitions": "A positive shift is to a higher binding energy. It's that between two peaks of one sample, with one Fermi level, in the limit of few defects. A defect that moves the Fermi level also moves all the peaks together, which isn't counted. A charged defect's own potential is counted, with no screening by free carriers or by a nearby defect of the other sign. The initial-state part is from the Kohn–Sham core level in the ground state, and the screening part is the rest, which is negative where the electrons screen the hole better than at the reference. The final state is the one that an SCF with a closed shell reached, and there are no satellites, widths or intensities. Few atoms lie beside a dilute defect, so a shift doesn't show that its peak could be seen. A small v is a vacancy.", "lab_check": "This method missed its lab check, whose mark was a mean miss of 25%. On 36 shifts of a host's atom with one or two known bonds changed, r²SCAN's mean miss was 0.63 eV, or 56% of the measured shifts' mean size (59% in HSE06 and 52% in PBEsol). Of the 34 that were measured at 0.3 eV or more, it gave 33 the right sign and 1 almost no shift, but it gave the smaller shift of Si–H in silicon the wrong sign. All are lines of O, C, Si, Ge or As, so no metal's line was checked, and none was measured at a lone defect in a bulk crystal. They are of the same bond at a surface, at an interface or in a film, where its strain, screening and charge differ. Our shift was too large in 13 of the 14 where our defect was charged (mostly O–H), and too small in 15 of the 22 where it was neutral. On 6 shifts between two forms of a guest, mostly in heavily doped or implanted samples, r²SCAN's mean miss was 2.55 eV (89%), with every sign right. Most of that miss is from two shifts in SiO₂ between forms of opposite charge, which it made about 2.5 times too large.", "known_error": "In our tests in r²SCAN, a cell about twice as large moved 35 shifts at 16 charged defects by a mean 0.02 eV (1.5% of their mean size) and at most 0.08, and 12 shifts at 6 neutral ones by a mean 0.04 eV (6%) and at most 0.15, at a deep defect in silicon. A cutoff of 600 eV with harder PAW files for the light elements moved 20 shifts by a mean 0.01 eV (0.7%). Like atoms' core levels in the perfect cells differ by up to 0.04 eV, and mostly by under 0.01, so a shift of under 0.1 eV means little. Searching 61 defects again, with three times the random moves, found a lower state at 7 of their 183 stable charges (4%).", "notes": ["In our tests on a few gas molecules, the frozen core of this PAW file for Al put two Al 2p shifts a mean 0.15 eV (12%) off all-electron ΔSCF's in PySCF."], "lines": [{"line": "Al 2p", "atom": "Al1", "which": "the defect's own Al", "neighbours_in_r²SCAN": "4 O at 1.80 to 1.89 Å", "Bader_charge_in_r²SCAN_e": 2.48, "against": "the line of Al_Y(0) in the same crystal", "shift_eV": {"r²SCAN": -0.63, "HSE06": -0.64, "PBEsol": -0.59}, "agreement_between_methods": "The three methods agree on the sign. They span 0.05 eV, or 8% of their mean size.", "parts_in_r²SCAN_eV": {"initial_state": -0.65, "screening": 0.02}, "alignment_and_images_included_in_r²SCAN_eV": -0.25, "reference_sites_in_r²SCAN": [{"neighbours": "4 O at 1.85 to 1.89 Å", "Bader_charge_e": 2.49}]}, {"line": "Ge 2p", "atom": "Ge2", "which": "the defect's own Ge", "neighbours_in_r²SCAN": "3 O at 1.90 to 2.04 Å", "Bader_charge_in_r²SCAN_e": 1.27, "against": "the line of Ge_Y(+1) in the same crystal", "shift_eV": {"r²SCAN": -1.99, "HSE06": -2.02, "PBEsol": -1.83}, "agreement_between_methods": "The three methods agree on the sign. They span 0.19 eV, or 10% of their mean size.", "parts_in_r²SCAN_eV": {"initial_state": -1.86, "screening": -0.13}, "alignment_and_images_included_in_r²SCAN_eV": -0.48, "reference_sites_in_r²SCAN": [{"neighbours": "4 O at 1.82 Å", "Bader_charge_e": 2.39}]}, {"line": "O 1s", "atom": "O3", "which": "the O whose bonds the defect changes most, or one of several such, which is on or near a site of its own, 1.8 Å from the nearest part of the defect", "neighbours_in_r²SCAN": "1 Al at 1.80 Å and 2 Y at 2.28 to 2.40 Å", "Bader_charge_in_r²SCAN_e": -1.56, "against": "the line of O in the perfect crystal", "shift_eV": {"r²SCAN": -0.75, "HSE06": -0.79, "PBEsol": -0.73}, "agreement_between_methods": "The three methods agree on the sign. They span 0.06 eV, or 8% of their mean size.", "parts_in_r²SCAN_eV": {"initial_state": -0.81, "screening": 0.06}, "alignment_and_images_included_in_r²SCAN_eV": -0.27, "reference_sites_in_r²SCAN": [{"neighbours": "4 Y at 2.25 to 2.33 Å", "Bader_charge_e": -1.47}]}], "structure_in_r²SCAN": {"shape": "One Al lies 0.38 Å from a 6-fold site of Y, with 4 O at 1.80 to 1.89 Å. One Ge lies 0.38 Å from a 6-fold site of Y, with 3 O at 1.90 to 2.04 Å. Those two atoms are 3.84 Å apart. The site of Y that holds Al is of kind 2 of 2, which has 6 O at 2.25 to 2.33 Å in the perfect crystal. The site of Y that holds Ge is of kind 1 of 2, which has 6 O at 2.28 Å in the perfect crystal.", "largest_force_eV_per_Å": 0.03, "triplet_above_the_closed_shell_at_this_structure_and_k_point_eV": 3.37, "nearest_and_most_shifted_atoms": {"columns": "atom, x, y and z (Å from the defect's middle), Bader charge (e), and initial-state shift (eV; Al 2p, Ge 2p, O 1s and Y 3d) from its own site in the perfect crystal, or for one of the defect's own atoms from its reference", "rows": ["Al1 1.251 0.168 -1.444 +2.48 -0.65", "Ge2 -1.251 -0.168 1.444 +1.27 -1.86", "O3 0.615 1.476 -0.386 -1.56 -0.81", "O4 2.417 1.043 -2.540 -1.56 -0.09", "O5 2.346 -0.856 -0.367 -1.57 +0.01", "O6 0.309 -0.998 -2.590 -1.58 -0.05", "O7 -0.631 -1.499 0.240 -1.40 -0.12", "O8 -2.785 -1.198 2.272 -1.43 +0.17", "O9 -0.025 -1.008 2.846 -1.43 +0.06", "O10 -0.564 1.852 -2.934 -1.43 -0.80", "O11 -2.751 1.889 2.845 -1.42 -0.92", "O12 -2.915 1.335 -0.418 -1.43 -0.89", "Y13 1.206 -2.203 1.270 +2.20 -0.15", "Y14 -1.422 -2.569 3.613 +2.20 -0.22", "Y15 1.198 2.422 -4.061 +2.20 -0.35", "Y16 -3.715 0.195 3.891 +2.20 -0.18", "Y17 -1.349 2.670 -1.088 +2.21 -0.46", "Y18 -4.046 2.430 1.214 +2.20 -0.60", "O19 -2.909 4.093 0.241 -1.46 -0.50", "O20 -2.485 3.968 -2.634 -1.46 -0.43"]}, "references": {"Al_Y(0)": "One Al lies on a 6-fold site of Y, with 4 O at 1.85 to 1.89 Å. The site of Y that holds Al is of kind 2 of 2, which has 6 O at 2.25 to 2.33 Å in the perfect crystal.", "Ge_Y(+1)": "One Ge lies on a 6-fold site of Y, with 4 O at 1.82 Å. The site of Y that holds Ge is of kind 2 of 2, which has 6 O at 2.25 to 2.33 Å in the perfect crystal."}, "primitive_cell_Å": ["5.3045 5.3045 5.3045", "5.3045 -5.3045 -5.3045", "-5.3045 5.3045 -5.3045"], "supercell_matrix": [[-1, 1, 0], [0, -1, 1], [1, 2, 1]], "nearest_image_Å": 15}, "run_times": ["r²SCAN relaxation in VASP, with core levels and a triplet's single point, 3 runs (160 atoms): 1,221 to 1,791 s each on 16 vCPUs (AMD EPYC, Intel Xeon).", "r²SCAN relaxation of the perfect cell in VASP, with core levels (160 atoms): 748 s on 16 vCPUs (AMD EPYC).", "r²SCAN single point in VASP, and its Bader charges in critic2, 4 runs (160 atoms): 571 to 1,003 s each on 16 vCPUs (AMD EPYC, Intel Xeon).", "r²SCAN single points without a core hole and with each, in VASP, from a semilocal warm-up, 4 runs (160 atoms): 850 to 2,152 s each on 16 vCPUs (AMD EPYC, Intel Xeon).", "HSE06 single point without a core hole, in VASP, from a semilocal warm-up, 4 runs (160 atoms): 3,153 to 5,679 s each on 16 vCPUs (AMD EPYC, Intel Xeon).", "HSE06 single point with a core hole, in VASP, from a semilocal warm-up, 6 runs (160 atoms): 2,868 to 5,746 s each on 16 vCPUs (AMD EPYC, Intel Xeon).", "PBEsol single points without a core hole and with each, in VASP, from a semilocal warm-up, 4 runs (160 atoms): 345 to 1,349 s each on 16 vCPUs (AMD EPYC).", "PBEsol single point without a core hole, in VASP, from a semilocal warm-up (160 atoms): 372 s on 16 vCPUs (AMD EPYC)."]}